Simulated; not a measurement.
{"formula": "Ca2Pt2InSn3", "space_group": "Cm", "property": "relaxed structure and formation energy", "method": {"name": "r²SCAN", "program": "our DFT code", "known_error": "On alloys and other crystals with few anions or none in our tests, it missed measured formation enthalpies by 0.05 eV per atom and volumes by 1.5% on average. Its competing phases and elements may have used any of our builds. Put on one zero, their energies agreed within 0.13 meV per atom in nine of ten, but about one magnetic run in fifty ended in another state."}, "notes": ["A learned potential took the relaxation's first steps, and DFT finished it. No distortion of lower symmetry was looked for, except any that an order of spins or orbitals brings, so the crystal may be unstable against one.", "The values with spin–orbit coupling rest on a further run, with no atom moved. All the others leave it out. In our tests on six compounds, our DFT code and VASP differed by 0.01 eV per atom on average in the coupling's effect on the formation energy.", "The hull is built from a list of measured and predicted phases of these elements, in the same method. Most of those were relaxed by a learned potential and then loosely by DFT, which in a few left the potential's cell as it was.", "In our tests the cohesive energies of 22 transition metals missed by 0.4 eV per atom on average, and a compound carries its elements' errors in proportion.", "The states at the Fermi level are averaged over about 0.1 eV.", "A label such as Ca1 counts that element's sites, in the structure's order.", "The formation energy is relative to fcc Ca, fcc Pt, tetragonal In and grey Sn.", "Our list of phases has no other structure of this formula, so none was compared.", "r²SCAN puts grey tin, the reference for Sn, about 0.1 eV per atom too far below white tin, the metal (against the real difference in Mehl et al., arXiv:2010.07168). So a metal's formation energy can be about 0.1 eV too high for each Sn atom, as our fit to measured intermetallics also finds, with a wide scatter. That changes its energy above the hull only where elemental Sn is a competing phase."], "structure": {"cell": {"a": 10.909, "b": 4.418, "c": 7.559, "beta": 90.59}, "sites": [["Ca", "2a", 0, 0, 0], ["Ca", "2a", 0.14, 0, 0.4993], ["Pt", "2a", 0.278, 0, 0.9963], ["Pt", "2a", 0.8609, 0, 0.506], ["In", "2a", 0.4296, 0, 0.2974], ["Sn", "2a", 0.4295, 0, 0.7024], ["Sn", "2a", 0.7096, 0, 0.7966], ["Sn", "2a", 0.7152, 0, 0.2051]], "relaxed_in": "r²SCAN", "before_relaxation": {"source": "a calculated one from the Open Quantum Materials Database", "space_group": "Cm", "cell": {"a": 10.854, "b": 4.419, "c": 7.715, "beta": 90.42}, "sites": [["Ca", "2a", 0, 0, 0], ["Ca", "2a", 0.1396, 0, 0.4982], ["Pt", "2a", 0.2787, 0, 0.9955], ["Pt", "2a", 0.8599, 0, 0.5047], ["In", "2a", 0.4305, 0, 0.2961], ["Sn", "2a", 0.4302, 0, 0.7017], ["Sn", "2a", 0.7092, 0, 0.7959], ["Sn", "2a", 0.7147, 0, 0.2042]]}}, "values": {"formation_energy_eV_per_atom": -0.794, "energy_above_hull_meV_per_atom": 1, "cohesive_energy_eV_per_atom": 4.26, "band_gap_eV": 0.0, "states_at_fermi_level_per_eV_per_atom": 0.33, "unenhanced_sommerfeld_coefficient_mJ_per_K2_per_mol_of_atoms": 0.77, "density_g_per_cm3": 8.58, "volume_Å3_per_atom": 22.77, "magnetic_order": "none", "formation_energy_with_spin_orbit_eV_per_atom": -0.78, "band_gap_with_spin_orbit_eV": 0.0, "states_at_fermi_level_with_spin_orbit_per_eV_per_atom": 0.31, "dimensions_of_bonding": 3, "is_polar": true, "nearest_neighbours_Å": {"Pt–Sn": 2.76, "Pt–In": 2.8, "Ca–Pt": 3.03}, "neighbours": {"Ca1": "3 Pt (1 at 3.03 and 2 at 3.28 Å), 8 Sn at 3.24 to 3.57 Å and 2 In at 3.25 Å", "Ca2": "3 Pt (1 at 3.05 and 2 at 3.27 Å), 7 Sn at 3.24 to 3.55 Å and 3 In at 3.52 Å", "Pt1": "5 Sn (2 at 2.77, 1 at 2.78 and 2 at 2.80 Å), 1 In at 2.80 Å and 3 Ca (1 at 3.03 and 2 at 3.28 Å)", "Pt2": "4 Sn at 2.76 Å, 2 In at 2.82 Å and 3 Ca (1 at 3.05 and 2 at 3.27 Å)", "In": "3 Pt (1 at 2.80 and 2 at 2.82 Å), 4 Sn (1 at 3.06, 1 at 3.20 and 2 at 3.29 Å) and 5 Ca (2 at 3.25 and 3 at 3.52 Å)", "Sn1": "3 Pt (2 at 2.76 and 1 at 2.78 Å), 1 In at 3.06 Å, 3 Sn (1 at 3.13 and 2 at 3.34 Å) and 5 Ca (2 at 3.24, 1 at 3.50 and 2 at 3.55 Å)", "Sn2": "3 Pt (1 at 2.76 and 2 at 2.77 Å), 4 Sn (1 at 3.09, 1 at 3.13 and 2 at 3.34 Å) and 5 Ca (2 at 3.24, 1 at 3.51 and 2 at 3.54 Å)", "Sn3": "3 Pt (1 at 2.76 and 2 at 2.80 Å), 1 Sn at 3.09 Å, 3 In (1 at 3.20 and 2 at 3.29 Å) and 5 Ca (2 at 3.25, 1 at 3.49 and 2 at 3.57 Å)"}, "lowest_mixture_of_other_formulas": [{"formula": "CaPtInSn", "space_group": "Cmc2_1", "share_of_atoms": 0.5, "formation_energy_eV_per_atom": -0.817, "structure_is_from": "OQMD"}, {"formula": "Ca2Pt3Sn5", "space_group": "Pnma", "share_of_atoms": 0.312, "formation_energy_eV_per_atom": -0.773, "structure_is_from": "the Materials Project"}, {"formula": "CaSn2", "space_group": "R-3m", "share_of_atoms": 0.094, "formation_energy_eV_per_atom": -0.548, "structure_is_by_analogy": true}, {"formula": "CaPtSn", "space_group": "Pnma", "share_of_atoms": 0.094, "formation_energy_eV_per_atom": -1.0, "structure_is_from": "the Materials Project"}], "energy_above_that_mixture_meV_per_atom": 1}, "notes_on_the_results": {"notes": ["The relaxed crystal is itself among the listed phases, one from OQMD.", "No moments survive from a start with parallel spins."]}, "run_times": {"relaxation_and_ground_state": ["The learned potential PET-MAD, first guess at the structure, which DFT may not use (8 atoms): 10 s on 4 vCPUs (Intel Xeon).", "Our DFT code, r²SCAN single point, 3 runs (8 atoms): from 15 s (200 k-points, light settings) to 31 s (200 k-points, spin-polarised, light settings) on 4 vCPUs (AMD EPYC), summing to 64 s.", "Our DFT code, r²SCAN single point (8 atoms, 540 k-points): 20 s on 16 vCPUs (AMD EPYC).", "Our DFT code, r²SCAN relaxation, 2 runs (8 atoms): 19 s (225 k-points, 6 steps) and 79 s (540 k-points, 5 steps) on 16 vCPUs (AMD EPYC).", "Our DFT code, r²SCAN single point with band energies (8 atoms, 240 k-points, bands at 353 k-points): 19 s on 16 vCPUs (AMD EPYC).", "Our DFT code, r²SCAN single point with density of states (8 atoms, 108 k-points, 864-point k-mesh for the density of states): 15 s on 16 vCPUs (AMD EPYC).", "Our DFT code, r²SCAN+SOC single point with density of states (8 atoms, 108 k-points, 864-point k-mesh for the density of states): 46 s on 16 vCPUs (AMD EPYC).", "Together these used 58 vCPU-minutes."]}}